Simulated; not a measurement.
{"formula": "CsPbMgCl6", "space_group": "P312", "property": "a calculation that gave no result", "of": {"calculation": "magnetocrystalline anisotropy", "settings": {"functional": "r2SCAN", "self-consistent": false}}, "method": {"name": "magnetocrystalline anisotropy, for the crystal as relaxed in r²SCAN+rVV10", "program": "dft"}, "notes": ["The remaining notes are on the crystal's structure and ground state.", "r²SCAN+rVV10 can choose the wrong magnetic order, or give one to a crystal that really has none."], "caution": "The crystal's structure or ground state is in some doubt; see the notes after the results.", "structure": {"cell": {"a": 6.752, "c": 7.677}, "sites": [["Cs", "1a", 0, 0, 0], ["Pb", "1d", "1/3", "2/3", 0.5], ["Mg", "1f", "2/3", "1/3", 0.5], ["Cl", "6l", 0.382, 0.0226, 0.3054]], "relaxed_in": "r²SCAN+rVV10", "starting_structure": "a calculated one from the Alexandria database"}, "ground_state": {"method": "r²SCAN+rVV10", "program": "dft", "energy_above_hull_meV_per_atom": 106, "magnetic_order": "antiferromagnetic", "kind_of_order_is_decided_in_this_method": false}, "notes_on_the_results": {"notes": ["The anisotropy is not settled, since the spins' response to spin–orbit coupling could not be solved in second variation. Self-consistent runs, which don't need that response, weren't made.", "The remaining notes are on the crystal's structure and ground state.", "The magnetic order is undecided, since the lowest states are too close to rank with confidence.", "The gap depends on the order: in r²SCAN+rVV10 and on the same k-points, another state, with a net moment of 1.0 μB per formula unit, has a gap that is 0.10 eV narrower.", "In r²SCAN+rVV10, a gap as narrow as this crystal's is often half the real one, or less.", "By the formula's charges, its Pb has a partly filled s shell, so in the real crystal those ions may split into two valences, and have no moments. In our tests the lowest forms of BaBiO₃, SrBiO₃ and BiO₂ had two Bi sites and no moments."]}, "run_times": {"this_calculation": ["r²SCAN single point with force-theorem magnetic anisotropy, stopped by an error (18 atoms, 32 k-points, spin-polarised): 2.4 min on 16 vCPUs (Intel Xeon).", "r²SCAN single point (18 atoms, 32 k-points, spin-polarised): 19 s on 4 vCPUs (Intel Xeon).", "pymatgen, Ewald sums of magnetic dipoles: 1 s on 4 vCPUs (Intel Xeon).", "Together these used 40 vCPU-minutes."]}}